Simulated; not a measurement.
{"formula": "HgGa2Te4", "space_group": "I-4", "property": "large polarons", "method": {"name": "r²SCAN+rVV10, by Fröhlich's model and Feynman's solution of it, from the band masses, the Born charges and the vibrations at Γ, with the response to a field in r²SCAN", "program": "dft", "known_error": "In our tests on six simple semiconductors and halides, the electrons' coupling lay within 20% of the value that follows from measurements in five (listed by Devreese, arXiv:cond-mat/0004497) and was half of it in CuCl (whose measured phonon we took from memory), and holes, edges of d or f bands and compounds of Pb, Bi or Po weren't tested."}, "notes": ["Spin–orbit coupling is left out. Where an edge is made of the levels of Hg or Te, other than s levels, it can change that carrier's mass severalfold, and the other values change with the mass.", "Masses are in electron masses, at the polar phonons' energy from each band edge, and α is the Fröhlich coupling. The model leaves out short-range forces, which can trap a carrier whatever its α.", "Here k is in the reciprocal vectors of the cell that is given.", "The remaining notes are on the crystal's structure and ground state.", "Without spin–orbit coupling, a narrow gap in r²SCAN+rVV10 of a compound of Sb, Te, Hg or Tl can be too wide as well as too narrow.", "With spin–orbit coupling a gap in r²SCAN+rVV10 is usually too narrow, so it needn't be nearer the real one than the gap without."], "caution": "Some of these results are doubtful; see the notes after them.", "structure": {"cell": {"a": 6.147, "c": 11.787}, "sites": [["Hg", "2a", 0, 0, 0], ["Ga", "2b", 0, 0, 0.5], ["Ga", "2c", 0, 0.5, 0.25], ["Te", "8g", 0.2223, 0.2491, 0.6392]], "relaxed_in": "r²SCAN+rVV10", "starting_structure": "a calculated one from the Materials Project"}, "values": {"electron_frohlich_coupling": null, "electron_polaron_binding_meV": null, "electron_polaron_mass_m_e": null, "hole_frohlich_coupling": null, "hole_polaron_binding_meV": null, "hole_polaron_mass_m_e": null, "mean_longitudinal_polar_phonon_meV": null}, "ground_state": {"method": "r²SCAN+rVV10", "program": "dft", "energy_above_hull_meV_per_atom": 0, "magnetic_order": "none"}, "notes_on_the_results": {"notes": ["A polar vibration is so soft that the coupling depends on small errors in the forces. The lowest polar one lies at 42 cm⁻¹, and its kinetic energy is 46% Hg and 45% Te. Adding (2.5 meV)² to the square of each vibration's energy changes the coupling by more than our limit of 8%.", "ε∞ is 10.01 and ε₀ is 13.8, and 1/ε∞ − 1/ε₀, as a mean over directions, is 0.0275. The longitudinal polar modes that screen most lie between 5 and 28 meV. One mean stands for them only roughly. Of all this, only ε∞ counts as a value.", "Electrons, at Γ: the conductivity mass is 0.12, and α uses ⟨√m⟩² = 0.13. Summed over the polar modes, α is 0.29, and with a mean phonon of 17 meV the length √(ħ/2mω) is 42.3 Å. The polaron is bound by 4.9 meV, and its mass is 0.13. None of these numbers for the electrons counts as a value, since they rest on that soft vibration, and since in r²SCAN+rVV10 another valley at the zone-boundary point k = (0.5, 0.5, 0), or a flat stretch of the band, lies within 0.05 eV of their edge, and the model leaves that out.", "Holes, at Γ: the conductivity mass is 0.40, and α uses ⟨√m⟩² = 0.38, over 2 bands. Summed over the polar modes, α is 0.51, and with a mean phonon of 17 meV the length √(ħ/2mω) is 24.7 Å. The polaron is bound by 8.5 meV, and its mass is 0.44. By direction and band, the masses run from about 0.085 to 1.9 or more, so one mass stands for them only roughly. None of these numbers for the holes counts as a value, since they rest on that soft vibration.", "With so narrow a calculated gap, ε∞ and a light band's mass can be far off, and the polarons' values with them."]}, "run_times": {"this_property": ["r²SCAN+rVV10 finite-difference Γ-point phonons with their ground state (7 atoms, 5×5×5 k-mesh): 6 s on one H100 GPU.", "r²SCAN DFPT permittivity and Born charges with their ground state (7 atoms, 5×5×5 k-mesh, 7×7×7 k-mesh for the density and further k-points of its own for the field's response): 52 s on 16 vCPUs (AMD EPYC).", "r²SCAN+rVV10 single point with band energies, 4 runs (7 atoms, 4×4×4 k-mesh): from 10 s (bands at 8 k-points) to 19 s (bands at 49 k-points) on 4 vCPUs (AMD EPYC), summing to 59 s.", "Together these used 18 vCPU-minutes and 6 s of an H100."]}}